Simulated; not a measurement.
{"formula": "Cs3CaNp2O9", "space_group": "P3m1", "property": "orbital make-up of the electronic states", "method": {"name": "r²SCAN+U (U = 1 eV on Np), with Löwdin's projections of the states", "program": "dft", "known_error": "We haven't tested it with a U on an f shell, and without a U another choice of orbitals often changes a share by 10 to 60% of itself, and typically moves a centre by 0.1 eV, or by 0.3 for an early metal's d and 0.7 for a metal's p."}, "notes": ["The DFT code projects the states on free atoms' orbitals, made orthogonal by Löwdin's method, and our own script averages over energy, so counts and shares are approximate.", "A shell's centre is the mean energy of the middle 80% of its filled states, over all its element's atoms, and its marks are the means around their 10% and 90% points. Its count includes its share of the bonds, so a formally empty shell has one too.", "What a shell has below the lowest energy that is counted, as in the 2s bands of N, O and F, is left out, so its count can be short.", "Energies are from the valence-band top, and states are counted down to −12 eV, or −17 for Cs 5p. A shell may have gaps between its marks, so its centre is a mean and needn't be a level. Weight in a distant band can pull a mark far out, and the centre too.", "The U lowers the filled states of the shell that it acts on and raises the empty ones, so these figures depend on its size.", "In reality the 5f states of Np are much changed by spin–orbit coupling and by correlation, which are left out, so their figures are only a rough guide.", "The shares of the highest filled and the lowest empty state are means over any states that are degenerate with them. Those within 0.3 eV can differ, since a flatter band nearby can outweigh that state.", "The rest of the states lies in shells that aren't named, such as most elements' outer s, or in no orbital, as between the atoms. Most metals' empty p shells aren't projected on, so their neighbours' counts and shares take in part of that weight.", "The empty d shell of Ca is projected on for the shares, and not for the counts.", "The empty d shell of Cs isn't projected on, so the other atoms' shares take in part of that weight.", "The d shells of Ca and Np are wide enough to take in part of the neighbours' states, so their weight in the filled states can be too high.", "These states are calculated without spin–orbit coupling, which would split Cs 5p.", "The remaining notes are on the crystal's structure and ground state.", "The ground state's moments on neptunium are the spins alone, without the orbital moments that spin–orbit coupling brings. The real moments on neptunium, and their order, may be quite different, or they may vanish.", "With spin–orbit coupling a gap in r²SCAN+U is usually too narrow, so it needn't be nearer the real one than the gap without.", "r²SCAN+U can choose the wrong magnetic order, or give one to a crystal that really has none.", "With a U, an order of the f orbitals can distort a crystal far more than it really does."], "caution": "The crystal's structure or ground state is in some doubt; see the notes after the results.", "structure": {"cell": {"a": 6.226, "c": 7.64}, "sites": [["Cs", "1a", 0, 0, 0], ["Cs", "1b", "1/3", "2/3", 0.3416], ["Cs", "1c", "2/3", "1/3", 0.6569], ["Ca", "1a", 0, 0, 0.5058], ["Np", "1b", "1/3", "2/3", 0.8369], ["Np", "1c", "2/3", "1/3", 0.1588], ["O", "3d", 0.1824, 0.8176, 0.6891], ["O", "3d", 0.505, 0.495, 0.0032], ["O", "3d", 0.8157, 0.1843, 0.308]], "relaxed_in": "r²SCAN+U (U = 1 eV on Np)", "starting_structure": "a calculated one from the Alexandria database"}, "values": {"filled_shells": {"Cs 5p": {"electrons_per_atom": 5.9, "centre_eV": -6.06, "lower_mark_eV": -6.5, "upper_mark_eV": -3.9}, "Np 6d": {"electrons_per_atom": 1.7, "centre_eV": -3.02, "lower_mark_eV": -6.0, "upper_mark_eV": -1.8}, "Np 5f": {"electrons_per_atom": 3.5, "centre_eV": -1.68, "lower_mark_eV": -2.6, "upper_mark_eV": -0.4}, "O 2p": {"electrons_per_atom": 4.7, "centre_eV": -1.72, "lower_mark_eV": -3.5, "upper_mark_eV": -0.3}}, "shares_within_0.3_eV_of_the_valence_band_top_percent": {"O 2p": 86, "Np 5f": 5, "Ca 3d": 1, "the rest": 8}, "shares_within_0.3_eV_of_the_conduction_band_bottom_percent": {"Np 5f": 99, "the rest": 1}, "shares_of_the_highest_filled_state_percent": {"O 2p": 90, "Np 5f": 4, "the rest": 6}, "shares_of_the_lowest_empty_state_percent": {"Np 5f": 100}, "other_spins_edge_below_the_valence_band_top_eV": 0.02, "other_spins_edge_above_the_conduction_band_bottom_eV": 0.05, "top_and_bottom_have_opposite_spins": true}, "ground_state": {"method": "r²SCAN+U", "program": "dft", "energy_above_hull_meV_per_atom": 94, "magnetic_order": "ferromagnetic", "kind_of_order_is_decided_in_this_method": false}, "notes_on_the_results": {"notes": ["The highest energy at which Cs 5p holds most of the states is −5.69 eV, and the next band begins 1.80 eV above that.", "The remaining notes are on the crystal's structure and ground state.", "The crystal's relaxation began in space group P-3m1 with 15 atoms in the primitive cell, and didn't keep that symmetry.", "The magnetic order is undecided, since the lowest states are too close to rank with confidence.", "The electrons with a U may settle in several states, and this is the lowest that a search found in this cell."]}, "run_times": {"this_property": ["r²SCAN+U single point with density of states, 2 runs (15 atoms, 100 k-points, 968-point k-mesh for the density of states, spin-polarised): 47 s to 2.9 min each on 16 vCPUs.", "Of these, the runs added for the analysis of the shells (methods run: r²SCAN+U) used 13 vCPU-minutes.", "Of these, the runs added for the analysis of the band edges (methods run: r²SCAN+U) used 46 vCPU-minutes.", "A calculation may also rest on runs that weren't added for it."]}}